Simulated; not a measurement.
{"formula": "FrGdW2O8", "space_group": "C2/c", "property": "effective masses", "method": {"name": "r²SCAN+U without spin–orbit coupling or phonons, as the bare bands' conductivity masses, averaged over each edge's carriers at 300 K", "program": "The DFT code and BoltzTraP2 26.3.1", "known_error": "We have no test on magnets or on bands as narrow as its electrons', whose masses depend strongly on the functional and the U, and whose real carriers often hop as small polarons."}, "notes": ["A carrier's mass is the harmonic mean over directions.", "The distance to the next band is the least at one k-point, among the states within 0.1 eV of the edge.", "Spin–orbit coupling on its heavy atoms can change the masses markedly.", "The moments are held in their order, which a real crystal may have lost at 300 K. Another order, even of nearly the same energy, can halve or double a heavy mass.", "Values are capped at 50 mₑ. A heavier mass is only rough, and the interpolation's noise can make it far too light.", "These masses can depend strongly on the U, and with the same U two codes differed by a quarter in one of our tests. Real carriers in such a crystal may hop as small polarons, which are left out.", "Coordinates of k are in the reciprocal axes of the conventional cell.", "The remaining notes are on the crystal's structure and ground state.", "Nearly all the compounds of Fr from which the hull is built are copies of like elements' compounds, so a missing competing phase is likelier than usual.", "In our tests on oxides, the gap in r²SCAN with a U missed measured ones by 0.5 eV on average, and was about as often too wide as too narrow.", "With spin–orbit coupling a gap in r²SCAN+U is usually too narrow, so it needn't be nearer the real one than the gap without.", "r²SCAN+U can choose the wrong magnetic order, or give one to a crystal that really has none."], "caution": "The crystal's structure or ground state is in some doubt; see the notes after the results.", "values": {"electron_mass_mₑ": 3.4, "electron_masses_by_direction_mₑ": {"at 3° from a": 2.1, "at 3° from the normal to the ab plane": 2.6, "along b": "over 50"}, "electron_density_of_states_mass_mₑ": 5.7, "effective_density_of_conduction_states_at_300_K_per_cm3": 3.4e+20, "conduction_bottom_at": "near k = (0, 0.4, 0)", "distance_to_the_next_conduction_band_of_its_spin_eV": 0.1, "hole_mass_mₑ": 2.2, "hole_masses_by_direction_mₑ": {"at 15° from the normal to the ab plane": 1.2, "at 15° from a": 3.5, "along b": 3.6}, "hole_density_of_states_mass_mₑ": 2.3, "effective_density_of_valence_states_at_300_K_per_cm3": 8.9e+19, "valence_top_at": "Γ", "distance_to_the_next_valence_band_of_its_spin_eV": 0.09}, "structure": {"cell": {"a": 10.837, "b": 10.749, "c": 7.643, "beta": 130.15}, "sites": [["Fr", "4e", 0, 0.196, 0.25], ["Gd", "4e", 0, 0.7737, 0.25], ["W", "8f", 0.1911, 0.4962, 0.7245], ["O", "8f", 0.022, 0.3943, 0.9682], ["O", "8f", 0.1382, 0.0789, 0.7066], ["O", "8f", 0.1832, 0.4357, 0.4293], ["O", "8f", 0.2261, 0.1548, 0.1334]], "relaxed_in": "r²SCAN+U (U = 3 eV on W)", "starting_structure": "a guess, made by putting other elements into another crystal's structure, with its cell estimated from like compounds, by learned potentials and a fit to DFT's volumes"}, "ground_state": {"method": "r²SCAN+U", "program": "dft", "energy_above_hull_meV_per_atom": 9, "magnetic_order": "antiferromagnetic", "kind_of_order_is_decided_in_this_method": false}, "notes_on_the_results": {"notes": ["The conduction band comes within 0.02 eV of its bottom at Γ too.", "Electrons, whose edge lies at a point near k = (0, 0.4, 0): 2.09 mₑ at 3° from a, 2.60 at 3° from the normal to the ab plane and 51 along b, with a harmonic mean of 3.40. Their band comes within 0.02 eV of that edge at Γ, where the gap counts as direct. Their density-of-states mass, with all bands and valleys, is 5.66 mₑ. At the edge's own wavevector, the next band of its spin lies 0.26 eV higher. Among the states within 0.1 eV of the edge, that vertical distance falls to about 0.10 eV.", "The remaining notes are on the crystal's structure and ground state.", "The magnetic order is undecided, since the lowest states are too close to rank with confidence."]}, "run_times": {"this_property": ["r²SCAN+U single point with band energies, 5 runs (24 atoms, 5×5×5 k-mesh, spin-polarised): from 3.7 min (bands at 53 k-points) to 7.7 min (bands at 265 k-points) on 16 vCPUs, summing to 26 min.", "BoltzTraP2, band interpolation and Boltzmann transport (24 atoms, 22 bands, 576 irreducible k-points): 10 s on 4 vCPUs (AMD EPYC).", "Together these used 7.0 vCPU-hours."]}}